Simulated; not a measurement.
{"series": "CH4* → CH3* + H* on Mo(110)", "what_changes": "the layer that covers the face", "about": "These values are gathered from the members' own records, and the series may have further members that aren't given here. A pair of members is compared in the methods that have both. The methods disagree on it if two put it in opposite orders, each by more than any stated margin, and it's otherwise too close to tell if one is within that margin. Signs are counted likewise. A percentage is null where the mean size is within the margin. Agreement between methods doesn't show that they're right.", "quantities": [{"quantity": "the top above the free molecule, in eV", "methods_and_checks": ["Plane-wave PAW DFT. rev-vdW-DF2 made the structures and vibrations, from starts that learned potentials proposed, and r²SCAN+rVV10, optB88-vdW and RPBE are single points on those structures. optB88-vdW is close kin to rev-vdW-DF2, so their agreement shows little. RPBE has no dispersion, so it binds large fragments too weakly, to the slab and to each other. A star marks what is adsorbed. Energies are electronic, with no zero-point energy unless they say so. PET-MAD ran with D3 dispersion. A covered cell keeps its whole layer, and no barrier to getting through that is counted. Against 15 barriers of small molecules on Ru, Rh, Ir and NiAl, derived from measurements (three are those of functionals that match molecular beams, one of them RPBE), the mean absolute error was 0.41 eV (46% of the mean size) in rev-vdW-DF2, 0.50 (55%) in r²SCAN+rVV10, 0.35 (39%) in optB88-vdW and 0.16 (18%) in RPBE. On average rev-vdW-DF2 put the 7 from the gas 0.56 eV (77%) too low, the 5 splittings on the surface 0.29 eV (31%) too low and the 3 recombinations 0.28 eV (22%) too high. In rev-vdW-DF2, 29 differences between them of over 0.2 eV (0.87 on average) were 58% off, and 86% had the right sign. So rev-vdW-DF2 missed our pass mark (0.2 eV and 25%, with differences under 50% off and 85% right in sign). RPBE met it. Trends between faces are barely tested. No measured case had a halogen, a precursor or a large ligand, or was on Mo or a silicide. That check is of clean faces. Among spectators only two values were checked, water's binding among O on Ru and CO's barrier to burning among O on Rh (with 0.44 of a layer, against the measured 0.5), and the mean absolute error was 0.18 eV (20% of the mean size) in rev-vdW-DF2, 0.33 (37%) in r²SCAN+rVV10, 0.18 (21%) in optB88-vdW and 0.27 (30%) in RPBE. These are too few for a pass."], "members": [{"member": "none", "rev-vdW-DF2": 0.57, "r²SCAN+rVV10": 0.49, "optB88-vdW": 0.65, "RPBE": 1.14}, {"member": "CH3*, 6 in the cell, or 5.3 a nm²", "note": "Its own record lists doubts.", "rev-vdW-DF2": 0.93, "r²SCAN+rVV10": 0.96, "optB88-vdW": 0.87, "RPBE": 1.47}, {"member": "CH3*, 8 in the cell, or 7.1 a nm²", "note": "Its own record lists doubts. ", "rev-vdW-DF2": 1.05, "r²SCAN+rVV10": 1.01, "optB88-vdW": 1.09, "RPBE": 1.88}], "agreement": {"margin": 0.05, "all methods but RPBE": {"on_each_member's_sign": {"agree": 3, "disagree": 0}, "on_each_pair's_order": {"agree": 2, "disagree": 0, "too_close_to_tell": 1}}, "all methods": {"on_each_member's_sign": {"agree": 3, "disagree": 0}, "on_each_pair's_order": {"agree": 2, "disagree": 0, "too_close_to_tell": 1}}, "r²SCAN+rVV10 against rev-vdW-DF2": {"on_each_member's_sign": {"agree": 3, "disagree": 0}, "on_each_pair's_order": {"agree": 2, "disagree": 0, "too_close_to_tell": 1}, "mean_difference": -0.03, "mean_absolute_difference_as_percent_of_the_mean_size": 5.9, "mean_absolute_difference_in_changes_between_members_as_percent_of_their_mean_size": 22.9}, "optB88-vdW against rev-vdW-DF2": {"on_each_member's_sign": {"agree": 3, "disagree": 0}, "on_each_pair's_order": {"agree": 3, "disagree": 0}, "mean_difference": 0.02, "mean_absolute_difference_as_percent_of_the_mean_size": 7.1, "mean_absolute_difference_in_changes_between_members_as_percent_of_their_mean_size": 29.2}, "RPBE against rev-vdW-DF2": {"on_each_member's_sign": {"agree": 3, "disagree": 0}, "on_each_pair's_order": {"agree": 3, "disagree": 0}, "mean_difference": 0.647, "mean_absolute_difference_as_percent_of_the_mean_size": 76.1, "mean_absolute_difference_in_changes_between_members_as_percent_of_their_mean_size": 60.4}}}]}